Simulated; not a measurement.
{"formula": "MgRhZn", "space_group": "Amm2", "property": "orbital make-up of the electronic states", "method": {"name": "r²SCAN, with Löwdin's projections of the states", "program": "our DFT code", "known_error": "In our tests on 61 crystals, our DFT code and VASP agreed within 0.05 eV on a centre and 1 point on a share nine times in ten, but another choice of orbitals often changes a share by 10 to 60% of itself, and typically moves a centre by 0.1 eV, or by 0.3 for an early metal's d and 0.7 for a metal's p."}, "notes": ["Our DFT code projects the states on free atoms' orbitals, made orthogonal by Löwdin's method, and our own script averages over energy, so counts and shares are approximate.", "A shell's centre is the mean energy of the middle 80% of its filled states, over all its element's atoms, and its marks are the means around their 10% and 90% points. Its count includes its share of the bonds, so a formally empty shell has one too.", "In our tests against measurement (in arXiv:1505.05245 and arXiv:2007.11150), r²SCAN put the d states of Zn and Cd 1.6 to 3.2 eV too high.", "Energies are from the Fermi level, and states are counted down to −12 eV, or −17 for Zn 3d. A shell may have gaps between its marks, so its centre is a mean and needn't be a level. Weight in a distant band can pull a mark far out, and the centre too.", "Densities of states are of both spins, and are converged to about 5%, except beside narrow peaks and in dips. Those at the Fermi level are averaged over about 0.1 eV, so beside a steep edge they take in its tail."], "caution": "Some of these results are doubtful; see the notes after them.", "structure": {"cell": {"a": 4.248, "b": 3.113, "c": 13.239}, "sites": [["Mg", "2a", 0, 0, 0], ["Mg", "2a", 0, 0, 0.318], ["Rh", "2a", 0, 0, 0.6577], ["Rh", "2b", 0.5, 0, 0.8599], ["Zn", "2b", 0.5, 0, 0.1892], ["Zn", "2b", 0.5, 0, 0.5236]], "relaxed_in": "r²SCAN", "starting_structure": "a calculated one from the Alexandria database"}, "values": {"filled_shells": {"Rh 4d": {"electrons_per_atom": 8.9, "centre_eV": -2.14, "lower_mark_eV": -3.9, "upper_mark_eV": -1.0}, "Zn 3d": {"electrons_per_atom": 10.0, "centre_eV": -7.23, "lower_mark_eV": -7.6, "upper_mark_eV": -6.8}}, "states_at_the_fermi_level_per_eV_per_atom": 0.24, "mean_states_per_eV_per_atom_in_ranges_from_the_fermi_level": {"−1.5 to 0 eV": 0.7, "−0.3 to 0 eV": 0.27, "0 to 0.3 eV": 0.22, "0 to 1.5 eV": 0.3}, "shares_at_the_fermi_level_percent": {"Rh 4d": 34, "Zn 3d": 1, "the rest": 65}, "states_at_the_fermi_level_per_eV_per_atom_of_its_element": {"Rh 4d": 0.24, "Zn 3d": 0.007}}, "ground_state": {"method": "r²SCAN", "program": "our DFT code", "energy_above_hull_meV_per_atom": 17, "magnetic_order": "none"}, "notes_on_the_results": {"notes": ["Within 1.5 eV of the Fermi level the density of states, per eV and atom and averaged over about 0.1 eV, is highest (1.52) at the lower end of that range. Within 1.5 eV of the Fermi level it is lowest (0.20) at +0.45 eV.", "The rest of the states lies in shells that aren't named, such as most elements' outer s, or in no orbital, as between the atoms. At the Fermi level it is so large that the named shells are a poor description. Most metals' empty p shells aren't projected on, so their neighbours' counts and shares take in part of that weight.", "The remaining notes are on the crystal's structure and ground state.", "Another structure of this formula, one built by analogy with a form of MgCoZn, in space group Imma, lies 9 meV per atom below the crystal."]}, "run_times": {"this_property": ["Our DFT code, r²SCAN single point with density of states (6 atoms, 1,296 k-points, 7,744-point k-mesh for the density of states): 87 s on 16 vCPUs (Intel Xeon)."]}}